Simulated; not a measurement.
{"material": "amorphous SiO₂/largely crystalline HfO₂ with an oxide layer of 75% Zr and 25% Pb", "family": "dipole layers between amorphous silica and largely crystalline hafnia", "design": {"dopant": "Zr", "codopant": "Pb", "share": 25}, "added_cations_1e14_per_cm2": {"Pb": 1.81, "Zr": 5.44}, "method": "Learned potentials made this structure. NEP89 quenched the two films, and PET-MAD relaxed them, and then, with every mass set to 25 u, melted the middle of the stack at 5000 K, held it at 3200 K for 4.5 ps, cooled it to 1400 K in 9 ps and then to 100 K, and relaxed it. r²SCAN at 500 eV (PAW, Γ point, dipole correction) then relaxed it for up to 12 steps, towards 0.12 eV/Å. Atoms tagged 0 stayed where the potentials put them, and those tagged 2 moved as one body. The undoped stacks' and crystalline oxides' values were calculated beforehand in the DFT code, with the same PAW files. A threshold shift is the vacuum step of a blank, which is the same stack with a layer of HfO₂, less this stack's.", "check_against_measurements": "This method missed its check: for six elements, differences between mean shifts were 0.32 V off, where 0.25 was allowed and predicting no change gives 0.44. That supports a large change's direction, and not its size. The other quantities are unchecked. No measured shift was compared for Pb. No measured shift was compared for Zr.", "limits": "There is no silicon channel, gate metal or fixed charge, and the layer was put at the interface by hand. The potentials have no explicit long-range electrostatics. PET-MAD's energies favour large dipoles more than r²SCAN's do, so it probably exaggerates differences between layers. The slab's free faces can set its gap. The melt's height is fixed by an assumed volume for each oxide, which the added thickness mostly repeats.", "note": "This is one small glass. Its step scatters from glass to glass by 0.6 to 1.2 V, depending on the layer, so only the mean of many is a prediction. A state's shares are as the DFT code divides it among the atoms, and another division would give other shares.", "zero_of_the_shifts": "The blank only adds HfO₂ to HfO₂, which should shift nothing, yet its vacuum step lies 0.26 ± 0.05 V from that of the stack with no layer, for an unknown cause. So the zero of these shifts is unsure by about that much, and those from the blank were mostly more negative than the measured ones. This layer's mean shift is negative from the blank and positive from the stack with no layer, so the calculation doesn't show which way it moves a threshold.", "threshold_shift_of_all_cells_V": {"mean": -0.246, "standard_error": 0.059, "cells": 128, "mean_from_the_stack_with_no_layer": 0.019}, "r2SCAN": {"vacuum_step_hafnia_less_silica_eV": -1.06, "slab_gap_eV": 4.275, "highest_filled_state_shares": {"O": 0.94, "Si": 0.0, "Hf": 0.03, "Zr": 0.01, "Pb": 0.02}, "lowest_empty_state_shares": {"O": 0.41, "Si": 0.01, "Hf": 0.22, "Zr": 0.15, "Pb": 0.21}, "threshold_shift_V": -0.6, "largest_force_left_eV_per_angstrom": 0.113, "dopants": {"Pb": {"effective_coordination_number": 4.15, "oxygen_bond_angstrom": 2.445, "share_of_its_oxygens_on_Si": 0.2, "share_of_its_oxygens_on_Hf": 0.8}, "Zr": {"effective_coordination_number": 4.84, "oxygen_bond_angstrom": 2.032, "share_of_its_oxygens_on_Si": 0.37, "share_of_its_oxygens_on_Hf": 0.67}}, "Si_O_Si_bridges": 42, "oxygens_on_one_Si": 12, "O_O_bonds": 0}, "structure_from_the_learned_potentials": {"cell_angstrom": [10.5, 10.5, 29.0], "elements": "O O O O O O Si O O O O Si O Si O O O O O O Si Si O O O Si O O Si Si O O Si O O O Si Si O O O Si O Si O Si O O O O O Si Si Si O O Si Si O Si O Si O Si O O O Si O O O Si O Hf Hf O O Hf O Hf Hf O O Hf O O Hf O O O O O Hf Hf Hf O O O O O O Hf O Hf O O O Hf O Hf O Hf Hf Hf O O Hf O O O O O O Hf O O O O O O O O Hf O O O Hf Hf O O Hf Hf O O O O Zr O O O Zr Zr O O Zr O O Pb O Pb O O Zr Zr O O", "tags": "0111001010010010101010111001010000101100101101000110011100100100110111011222112211222222211111112221222212221112211111212111122211211221212221111111111111111111111111", "positions_angstrom": [[5.513, 0.102, 5.422], [9.672, 2.251, 12.01], [6.153, 3.226, 12.22], [5.602, 7.163, 10.492], [1.048, 9.253, 6.185], [4.401, 6.578, 8.31], [4.301, 3.733, 9.534], [0.268, 1.223, 5.38], [5.174, 0.809, 12.29], [9.171, 1.807, 7.366], [7.974, 6.078, 5.252], [4.801, 2.363, 12.144], [6.774, 4.021, 6.231], [9.333, 6.546, 7.994], [7.765, 0.608, 11.896], [2.059, 8.61, 8.499], [9.579, 0.713, 9.796], [5.366, 3.629, 8.312], [9.242, 6.591, 9.604], [2.837, 3.448, 8.872], [4.896, 7.858, 9.22], [8.251, 4.642, 6.031], [4.268, 4.991, 10.548], [8.913, 7.391, 12.199], [5.633, 5.733, 12.703], [6.03, 10.327, 8.436], [4.247, 4.987, 6.268], [6.294, 0.003, 10.001], [10.263, 1.562, 8.519], [2.309, 8.235, 12.331], [8.074, 7.434, 7.439], [4.642, 2.486, 6.013], [9.298, 1.867, 5.746], [9.106, 3.44, 5.309], [10.088, 10.167, 12.346], [2.879, 0.58, 5.92], [6.346, 10.374, 11.633], [2.44, 9.51, 9.799], [4.71, 0.629, 7.895], [7.489, 8.835, 5.325], [6.259, 9.009, 12.47], [4.408, 0.924, 6.305], [10.472, 5.386, 11.547], [2.623, 2.863, 14.566], [7.22, 0.104, 7.382], [4.691, 6.251, 11.482], [5.75, 8.758, 8.198], [9.016, 5.047, 7.42], [2.831, 7.26, 6.364], [2.348, 0.658, 9.882], [1.601, 8.734, 10.947], [1.318, 0.357, 6.301], [1.547, 7.996, 7.091], [2.048, 2.306, 9.801], [3.373, 6.992, 12.069], [2.026, 2.813, 11.335], [7.268, 7.373, 6.006], [4.265, 6.544, 6.688], [7.861, 5.121, 11.421], [5.257, 3.793, 6.7], [1.049, 0.831, 7.838], [6.861, 4.625, 12.604], [5.643, 7.14, 6.046], [7.098, 10.354, 5.77], [4.429, 2.472, 10.562], [3.971, 8.995, 9.953], [0.276, 7.023, 7.374], [9.315, 0.776, 11.442], [3.038, 9.582, 12.841], [0.515, 2.74, 9.315], [8.124, 0.929, 5.108], [9.106, 6.156, 11.165], [4.305, 8.218, 14.816], [0.63, 1.959, 23.461], [0.63, 7.214, 23.459], [5.882, 3.112, 23.883], [2.355, 9.636, 16.173], [5.77, 3.537, 18.39], [9.384, 8.364, 23.884], [9.381, 9.799, 22.355], [8.526, 9.127, 16.705], [0.886, 4.836, 18.005], [2.375, 8.362, 23.885], [7.63, 7.215, 23.464], [7.629, 0.71, 21.875], [4.129, 0.71, 21.872], [2.38, 4.548, 22.362], [5.88, 8.363, 23.892], [9.38, 5.921, 23.833], [2.402, 7.298, 19.651], [8.147, 9.356, 14.599], [9.485, 1.905, 19.539], [6.275, 8.483, 14.46], [0.481, 0.584, 19.74], [0.992, 0.565, 16.57], [9.916, 7.949, 15.667], [7.633, 3.436, 22.068], [4.13, 5.961, 21.877], [0.633, 5.953, 21.88], [0.84, 9.792, 18.174], [0.632, 3.427, 22.07], [4.129, 7.212, 23.464], [5.877, 0.672, 23.829], [2.379, 9.797, 22.354], [5.497, 0.111, 14.871], [0.63, 8.677, 22.061], [2.383, 5.92, 23.834], [5.882, 4.552, 22.358], [7.577, 10.34, 18.107], [2.578, 8.525, 17.973], [4.177, 9.886, 18.251], [5.88, 9.8, 22.36], [9.384, 4.55, 22.361], [7.56, 6.132, 19.666], [7.171, 5.053, 18.016], [9.349, 5.216, 20.199], [4.156, 6.158, 19.699], [6.544, 8.791, 16.496], [2.378, 3.109, 23.89], [5.842, 7.296, 19.998], [4.13, 3.435, 22.073], [6.436, 3.167, 16.475], [2.418, 4.687, 20.142], [6.007, 8.725, 18.488], [4.417, 7.418, 17.927], [9.379, 0.669, 23.828], [4.131, 8.683, 22.075], [0.629, 0.703, 21.876], [4.163, 4.843, 18.104], [6.251, 2.026, 19.578], [7.629, 5.962, 21.88], [9.605, 0.329, 16.209], [0.244, 6.407, 16.671], [9.38, 3.111, 23.888], [5.878, 5.921, 23.832], [3.952, 2.366, 18.671], [7.63, 1.966, 23.457], [0.713, 5.924, 19.74], [7.629, 8.684, 22.073], [2.379, 0.667, 23.826], [4.129, 1.962, 23.458], [7.87, 0.836, 19.78], [9.411, 9.935, 20.285], [1.316, 1.859, 18.065], [2.15, 7.011, 16.636], [6.731, 6.608, 15.126], [0.505, 3.637, 12.208], [2.429, 10.417, 20.235], [5.942, 10.003, 20.211], [9.434, 5.075, 15.995], [2.451, 3.6, 18.004], [9.779, 8.58, 13.489], [7.852, 7.711, 18.423], [1.398, 3.716, 13.97], [3.604, 10.115, 14.62], [7.599, 4.25, 13.974], [5.843, 4.752, 20.18], [7.242, 1.529, 14.903], [2.169, 1.318, 14.912], [4.102, 6.18, 15.826], [10.466, 7.212, 18.411], [3.859, 2.737, 13.456], [7.524, 4.964, 15.894], [4.289, 0.718, 19.748], [1.153, 7.818, 13.38], [2.947, 3.515, 16.02]]}, "structure_after_r2SCAN": {"cell_angstrom": [10.5, 10.5, 29.0], "elements": "O O O O O O Si O O O O Si O Si O O O O O O Si Si O O O Si O O Si Si O O Si O O O Si Si O O O Si O Si O Si O O O O O Si Si Si O O Si Si O Si O Si O Si O O O Si O O O Si O Hf Hf O O Hf O Hf Hf O O Hf O O Hf O O O O O Hf Hf Hf O O O O O O Hf O Hf O O O Hf O Hf O Hf Hf Hf O O Hf O O O O O O Hf O O O O O O O O Hf O O O Hf Hf O O Hf Hf O O O O Zr O O O Zr Zr O O Zr O O Pb O Pb O O Zr Zr O O", "tags": "0111001010010010101010111001010000101100101101000110011100100100110111011222112211222222211111112221222212221112211111212111122211211221212221111111111111111111111111", "positions_angstrom": [[5.513, 0.102, 5.422], [9.855, 2.317, 12.031], [6.574, 3.19, 11.926], [5.774, 7.117, 10.41], [1.048, 9.253, 6.185], [4.401, 6.578, 8.31], [4.316, 3.714, 9.521], [0.268, 1.223, 5.38], [5.374, 0.87, 12.297], [9.171, 1.807, 7.366], [7.974, 6.078, 5.252], [5.148, 2.451, 12.003], [6.774, 4.021, 6.231], [9.333, 6.546, 7.994], [7.962, 0.674, 11.894], [2.059, 8.61, 8.499], [9.604, 0.732, 9.78], [5.366, 3.629, 8.312], [9.393, 6.686, 9.584], [2.837, 3.448, 8.872], [4.952, 7.825, 9.218], [8.251, 4.642, 6.031], [4.379, 4.956, 10.544], [9.264, 7.431, 12.187], [5.964, 5.625, 12.599], [6.03, 10.327, 8.436], [4.247, 4.987, 6.268], [6.389, 0.066, 9.976], [10.263, 1.562, 8.519], [2.682, 8.181, 12.338], [8.074, 7.434, 7.439], [4.642, 2.486, 6.013], [9.298, 1.867, 5.746], [9.106, 3.44, 5.309], [10.407, 10.259, 12.189], [2.879, 0.58, 5.92], [6.559, 10.436, 11.587], [2.491, 9.461, 9.817], [4.71, 0.629, 7.895], [7.489, 8.835, 5.325], [6.551, 9.047, 12.353], [4.408, 0.924, 6.305], [10.801, 5.438, 11.453], [3.164, 3.099, 14.406], [7.22, 0.104, 7.382], [4.962, 6.171, 11.446], [5.75, 8.758, 8.198], [9.016, 5.047, 7.42], [2.831, 7.26, 6.364], [2.365, 0.613, 9.888], [1.786, 8.621, 11.024], [1.318, 0.357, 6.301], [1.547, 7.996, 7.091], [2.056, 2.273, 9.786], [3.707, 6.928, 12.111], [2.116, 2.787, 11.316], [7.268, 7.373, 6.006], [4.265, 6.544, 6.688], [8.195, 5.158, 11.303], [5.257, 3.793, 6.7], [1.049, 0.831, 7.838], [7.231, 4.574, 12.452], [5.643, 7.14, 6.046], [7.098, 10.354, 5.77], [4.572, 2.442, 10.496], [4.032, 8.952, 9.954], [0.276, 7.023, 7.374], [9.503, 0.852, 11.425], [3.414, 9.546, 12.748], [0.536, 2.732, 9.306], [8.124, 0.929, 5.108], [9.419, 6.214, 11.128], [5.015, 8.391, 14.678], [1.523, 2.292, 23.216], [1.523, 7.547, 23.214], [6.776, 3.445, 23.638], [3.142, 9.837, 15.924], [6.61, 3.802, 18.192], [10.277, 8.696, 23.639], [10.274, 10.132, 22.11], [9.293, 9.296, 16.556], [1.679, 5.055, 17.767], [3.268, 8.694, 23.64], [8.523, 7.548, 23.219], [8.522, 1.042, 21.63], [5.022, 1.042, 21.628], [3.273, 4.881, 22.117], [6.774, 8.696, 23.647], [10.274, 6.254, 23.588], [3.233, 7.55, 19.392], [8.814, 9.551, 14.435], [10.335, 2.162, 19.223], [6.973, 8.619, 14.333], [1.357, 0.87, 19.509], [1.798, 0.758, 16.381], [10.514, 8.039, 15.498], [8.526, 3.769, 21.823], [5.023, 6.294, 21.632], [1.526, 6.285, 21.635], [1.739, 10.024, 18.001], [1.525, 3.759, 21.825], [5.022, 7.545, 23.219], [6.77, 1.004, 23.584], [3.272, 10.13, 22.109], [6.231, 0.249, 14.707], [1.523, 9.009, 21.816], [3.276, 6.252, 23.589], [6.775, 4.885, 22.113], [8.327, 10.625, 17.833], [3.418, 8.72, 17.673], [4.996, 10.12, 18.044], [6.773, 10.133, 22.115], [10.277, 4.883, 22.116], [8.419, 6.407, 19.425], [8.002, 5.363, 17.745], [10.212, 5.508, 19.964], [4.999, 6.424, 19.45], [7.32, 8.885, 16.337], [3.271, 3.441, 23.646], [6.685, 7.556, 19.77], [5.024, 3.768, 21.828], [7.269, 3.354, 16.338], [3.273, 4.953, 19.885], [6.799, 8.977, 18.295], [5.233, 7.645, 17.713], [10.272, 1.002, 23.583], [5.024, 9.016, 21.83], [1.522, 1.035, 21.631], [4.993, 5.092, 17.853], [7.118, 2.301, 19.368], [8.522, 6.295, 21.635], [10.443, 0.44, 15.999], [1.058, 6.546, 16.354], [10.274, 3.444, 23.642], [6.771, 6.254, 23.587], [4.819, 2.633, 18.431], [8.524, 2.298, 23.212], [1.56, 6.206, 19.463], [8.522, 9.016, 21.828], [3.272, 1.0, 23.581], [5.022, 2.294, 23.213], [8.73, 1.098, 19.514], [10.281, 10.229, 20.033], [2.178, 2.097, 17.842], [2.955, 7.186, 16.353], [7.478, 6.73, 14.838], [0.706, 3.706, 12.263], [3.306, 10.748, 20.03], [6.813, 10.288, 19.981], [10.213, 5.215, 15.638], [3.268, 3.844, 17.82], [10.302, 8.642, 13.346], [8.73, 8.035, 18.284], [1.808, 3.809, 13.91], [4.334, 10.271, 14.324], [8.034, 4.215, 13.79], [6.718, 5.04, 19.938], [8.005, 1.62, 14.774], [2.922, 1.518, 14.74], [4.888, 6.278, 15.572], [11.314, 7.426, 18.078], [4.312, 3.1, 13.235], [8.296, 5.112, 15.653], [5.159, 0.992, 19.505], [1.606, 7.734, 13.448], [3.599, 3.82, 15.791]]}, "run_times": ["melt and quench of 2 cells with the learned potential PET-MAD, 64 runs (166 atoms): 2,293 to 5,320 s each on 4 vCPUs (AMD EPYC, Intel Xeon).", "r²SCAN relaxation, 128 runs (166 atoms): 128 to 1,080 s each on 16 vCPUs (AMD EPYC, Intel Xeon).", "HSE06 single point, 4 runs (166 atoms): 468 to 737 s each on 16 vCPUs (AMD EPYC, Intel Xeon)."]}